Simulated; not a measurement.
{"formula": "AgC5O3NH4S", "space_group": "C2", "property": "second-order optical susceptibility", "method": {"name": "r²SCAN perturbation theory to third order, for the electrons at low frequency with the ions held, on the structure from r²SCAN+rVV10", "program": "The DFT code, with our own scripts for the figures over directions", "known_error": "In our tests on 17 crystals with gaps over 1.5 eV in r²SCAN, a main entry was typically 15% from the one measured with infrared light and at worst 3 times it, in NaNO₂, and small entries were far rougher."}, "notes": ["The response has local fields but no excitons, and keeps r²SCAN's own gap, which is about 2.6 eV on its k-mesh, though a mesh can miss the band edges.", "d is half of χ⁽²⁾, in Voigt's notation with x along a, y along b and z normal to both. Symmetry, and Kleinman's at low frequency, gives the entries that aren't listed, and all change sign in the inverted crystal.", "A powder's d is Kurtz and Perry's root mean square over orientations, which ignores phase matching. The largest d is a size, without its sign.", "Miller's ratio is the powder's d over the cube of the mean linear susceptibility.", "The groups that contain hydrogen are held in one orientation here. In a real crystal such groups often turn or are disordered, which can average their share of the effect away.", "The remaining notes are on the crystal's structure and ground state.", "r²SCAN+rVV10 puts Cu's and Ag's filled d levels too high, so such a compound's gap is typically 0.6 to 1.1 eV too narrow, and can close."], "values": {"powder_d_pm_per_V": 1.05, "largest_d_with_pump_and_harmonic_polarised_alike_pm_per_V": 1.83, "light_polarised_for_that_d": "at θ = 61° from z and φ = 141° from x", "d_pm_per_V": {"d16": 1.06, "d14": -0.86, "d22": -0.54, "d23": 0.46}, "refractive_indices_for_light_polarised": {"at θ = 21° from z and φ = 0° from x": 1.65, "along b": 1.767, "at θ = 69° from z and φ = 180° from x": 1.937}, "miller_ratio_pm_per_V": 0.099}, "structure": {"cell": {"a": 14.829, "b": 5.332, "c": 7.956, "beta": 95.23}, "sites": [["Ag", "2a", 0, 0, 0], ["Ag", "2b", 0, 0.1071, 0.5], ["C", "4c", 0.1434, 0.2584, 0.2575], ["C", "4c", 0.165, 0.8707, 0.3848], ["C", "4c", 0.2174, 0.5429, 0.7646], ["C", "4c", 0.2278, 0.2491, 0.1952], ["C", "4c", 0.2498, 0.3485, 0.6707], ["O", "4c", 0.0474, 0.6415, 0.6889], ["O", "4c", 0.0889, 0.2583, 0.8448], ["O", "4c", 0.1078, 0.6678, 0.9853], ["N", "4c", 0.1132, 0.075, 0.3532], ["H", "4c", 0.0988, 0.4172, 0.2314], ["H", "4c", 0.1358, 0.7252, 0.4582], ["H", "4c", 0.2092, 0.1828, 0.6425], ["H", "4c", 0.2499, 0.9005, 0.8817], ["S", "4c", 0.105, 0.528, 0.8264]], "relaxed_in": "r²SCAN+rVV10", "starting_structure": "a measured one from the Crystallography Open Database"}, "ground_state": {"method": "r²SCAN+rVV10", "program": "dft", "energy_above_hull_meV_per_atom": 286, "magnetic_order": "none"}, "run_times": {"this_property": ["r²SCAN DFPT Raman tensors and χ⁽²⁾ with their ground state (30 atoms, 75 k-points, further k-points of its own for the field's response): 1.9 min on 16 vCPUs (Intel Xeon)."]}}